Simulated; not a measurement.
{"formula": "MgMn3Te4", "space_group": "P-4m2", "property": "dielectric response", "method": {"name": "r²SCAN+rVV10 finite displacements for the vibrations and the Born charges, by forces and Berry phases, and PBEsol+U (U = 3.9 eV on Mn) perturbation theory for the electronic permittivity, at 0 K, in its magnetic order and averaged over that order's domains", "program": "dft", "known_error": "In our tests on magnetic insulators, nearly all with a U, PBEsol's electronic permittivity on its own structures was typically 17% above the measured one (17 crystals, whose mean errors ran from 5 to 40%), and in CrN, where it stood in as it does here, both permittivities were about 35% above those of one measured film."}, "notes": ["The indices and the reflectance, at normal incidence, hold well below the gap and above the vibrations, and the polarisability is by Clausius and Mossotti's relation. A single permittivity is a mean over directions, and the single index and the reflectance follow from the mean electronic permittivity. The principal indices are listed lowest first, and the birefringence is their spread.", "Tensors have x along a and y in the plane of a and b, and a Born tensor is that of the atom at its site's listed position, with a row for each direction of the field. An element's sites are numbered in the structure's order.", "The listed frequencies are harmonic, at Γ and transverse, with each degenerate set given once. Stability away from Γ wasn't calculated.", "The static permittivity is for a cell that keeps its shape, so it leaves out any part from a piezoelectric strain.", "The values leave out spin–orbit coupling.", "The remaining notes are on the crystal's structure and ground state.", "Without a U, the gap in r²SCAN+rVV10 of a compound with moments on an open d shell can be several times too narrow.", "With spin–orbit coupling a gap in r²SCAN+rVV10 is usually too narrow, so it needn't be nearer the real one than the gap without.", "r²SCAN+rVV10 can choose the wrong magnetic order, or give one to a crystal that really has none."], "caution": "Some of these results are doubtful; see the notes after them.", "values": {"static_permittivity": 8.5, "electronic_permittivity": 6.43, "ionic_permittivity": 2.07, "refractive_index": 2.54, "principal_refractive_indices": [2.526, 2.541, 2.541], "birefringence": 0.015, "reflectance_below_the_gap": 0.189, "electronic_polarisability_Å3_per_formula_unit": 38.8, "static_permittivity_tensor": [[8.53, 0, 0], [0, 8.53, 0], [0, 0, 8.44]], "electronic_permittivity_tensor": [[6.46, 0, 0], [0, 6.46, 0], [0, 0, 6.38]], "born_charges_e": [{"site": "Mg", "mean": 2.03, "tensor": [[1.83, 0, 0], [0, 1.83, 0], [0, 0, 2.43]]}, {"site": "Mn1", "mean": 1.81, "tensor": [[1.88, 0, 0], [0, 1.88, 0], [0, 0, 1.66]]}, {"site": "Mn2", "mean": 1.81, "tensor": [[1.88, 0, 0], [0, 1.88, 0], [0, 0, 1.67]]}, {"site": "Te1", "mean": -1.92, "tensor": [[-2.08, 0, 0], [0, -1.65, 0], [0, 0, -2.03]]}, {"site": "Te2", "mean": -1.81, "tensor": [[-1.87, 0, 0], [0, -1.87, 0], [0, 0, -1.68]]}], "infrared_active_frequencies_cm-1": [39, 40, 49, 84, 187, 188, 189, 191, 196, 239, 283], "permittivity_that_each_adds": [0.01, 0.0, 0.01, 0.0, 0.01, 0.01, 0.94, 0.4, 0.11, 0.4, 0.17], "other_optical_frequencies_cm-1": [82, 125, 205], "highest_polar_longitudinal_frequency_cm-1": 296}, "structure": {"cell": {"a": 4.462, "c": 12.656}, "sites": [["Mg", "1a", 0, 0, 0], ["Mn", "1d", 0, 0, 0.5], ["Mn", "2f", 0.5, 0.5, 0.2537], ["Te", "2g", 0, 0.5, 0.1307], ["Te", "2g", 0, 0.5, 0.6231]], "relaxed_in": "r²SCAN+rVV10", "starting_structure": "a calculated one from the Alexandria database"}, "ground_state": {"method": "r²SCAN+rVV10", "program": "dft", "energy_above_hull_meV_per_atom": 25, "magnetic_order": "antiferromagnetic"}, "notes_on_the_results": {"notes": ["Those differ slightly, which adds to the error of any difference between the runs, and can by itself fail a check.", "Perturbation theory here doesn't take r²SCAN with spin, so the electronic permittivity is PBEsol+U's, on the same structure. HSE06 gave no electronic permittivity. The response to a field didn't converge with the k-points of our usual mesh, and no finer one was run. So PBEsol stood in for HSE06, with a U of 3.9 eV on Mn. In our tests PBEsol+U's value was 8 to 34% above HSE06's in seven magnets, and 81% in one with a narrow gap, so it doesn't compare well with another crystal's in HSE06.", "Of the 2.07 that the ions add to the mean permittivity, 0.94 comes from the vibration at 189 cm⁻¹ (kinetic energy 69% Mn and 31% Te), 0.40 from that at 191 cm⁻¹ (79% Mn and 20% Te) and 0.40 from that at 239 cm⁻¹ (83% Mg and 17% Te). The polar vibrations' mean frequency, weighted by what each adds and taken over inverse squares, is 203 cm⁻¹. That leaves out those under 189 cm⁻¹, which together add only 0.04.", "The lowest optical vibration's kinetic energy is 69% Te and 30% Mn, and the highest one's 90% Mg.", "For comparison, the crystal was relaxed again and calculated wholly in PBEsol, with a U of 3.9 eV on Mn, without dispersion forces. Its volume there is 2.7% larger. Its gap on the k-mesh is then 2.35 eV. That gives a mean electronic permittivity of 6.36 and a static one of 8.45, with the lowest vibration at 37 cm⁻¹. That relaxation, and any run in PBEsol with phonons or Berry phases, count in this record's times, but not in its values.", "A separate calculation in HSE06, on the structure that is given, and free to go on to a finer k-mesh, gave a mean electronic permittivity of 5.78."]}, "run_times": {"this_property": ["r²SCAN+rVV10 finite-difference Γ-point phonons with their ground state (16 atoms, 36 k-points, spin-polarised): 9.3 min on 16 vCPUs (Intel Xeon).", "r²SCAN+rVV10 single point with Berry-phase polarisation, 14 runs (16 atoms, 75 k-points, spin-polarised): 10 to 69 s each on 16 vCPUs, summing to 10 min.", "HSE06 single point (16 atoms, 8 k-points, spin-polarised): 25 s on 16 vCPUs (AMD EPYC).", "HSE06 DFPT permittivity and Born charges with their ground state (16 atoms, 8 k-points, spin-polarised): 19 min on 32 vCPUs (AMD EPYC).", "PBEsol+U single point, 3 runs (16 atoms, spin-polarised): from 17 s (18 k-points) to 33 s (72 k-points) on 4 vCPUs, summing to 70 s.", "PBEsol+U single point with band energies, 2 runs (16 atoms, bands at 34 k-points, spin-polarised): 29 s (64 k-points) and 37 s (72 k-points) on 16 vCPUs.", "PBEsol+U single point with band energies, 2 runs (16 atoms, bands at 3 k-points, spin-polarised): 26 s (64 k-points) and 55 s (72 k-points) on 4 vCPUs.", "PBEsol+U DFPT permittivity and Born charges with their ground state (16 atoms, 8 k-points, spin-polarised): 62 s on 16 vCPUs (AMD EPYC).", "PBEsol+U DFPT permittivity and Born charges with their ground state (16 atoms, 36 k-points, further k-points of its own for the field's response, spin-polarised): 45 s on 16 vCPUs (AMD EPYC).", "PBEsol+U relaxation (16 atoms, 18 k-points, spin-polarised, 5 steps): 26 s on 4 vCPUs (AMD EPYC).", "PBEsol+U DFPT Γ-point phonons, permittivity and Born charges with their ground state (16 atoms, 36 k-points, further k-points of its own for the field's response, spin-polarised): 2.4 min on 16 vCPUs (AMD EPYC).", "Together these used 17 vCPU-hours."]}}